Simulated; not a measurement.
{"subject": "Diffusion of one Mo adatom on Al(111) with Cu in a quarter of its top layer", "series": ["Adatoms on Al(111) with Cu in a quarter of its top layer, in which the adatom changes", "Mo adatoms on Al(111), with a solute in a quarter of its top layer, in which the solute changes"], "substrate": "The cell has Al₆₀Cu₄ and one adatom, in 11.28 × 11.28 Å at 60°, and is 22.4 Å high. It was cut from the fcc crystal (a = 3.990 Å in r²SCAN+rVV10), with close-packed rows along x, and its lowest 32 atoms are held. The added element's arrangement is a chosen model, p(2×2), and wasn't compared with others, such as mixed, clustered or misfitted ones. The clean slab was relaxed in each semilocal method, also from one random shake, which found nothing lower by over 0.02 eV. No other reconstruction was tried, whatever the real face does.", "method": {"r²SCAN+rVV10": "Plane-wave PAW in the DFT code, with a cutoff of 450 eV (the middle of a smooth one), 3 × 3 k-points centred on Γ, Gaussian smearing of 0.15 eV extrapolated to zero, and a dipole correction. Spin is collinear, with a free moment. Each site and saddle is converged to 0.03 eV/Å on DFT's own forces, and each saddle's DFT curvature along its path is negative or nearly zero, unless a doubt says otherwise. Forces had an SCF tolerance of 1e-6 eV an atom, which is looser than the default. Each energy had the default, and the program's search for lower electronic states.", "PBEsol": "Converged in the same way at its own lattice constant (+0.6%), with a cutoff of 420 eV. r²SCAN+rVV10's points didn't give its barriers, so it had a search of its own, from those paths.", "RPBE": "Converged in the same way at its own lattice constant (+1.9%), with a cutoff of 420 eV. Its points began at r²SCAN+rVV10's, and it had no search of its own for other sites or paths.", "search": "The learned potential PET-MAD-S v1.6.0 and then PET-OMat-S v1.0.0, corrected to this case's 47 r²SCAN+rVV10 points, proposed the structures. From 9 unlike places it found 4 sites and traced 5 paths between sites, and 2 exchanges with one surface atom, of which DFT followed the lowest if it came within about 0.6 eV of the hops. Every energy here is DFT's, but which sites a saddle joins, and the stability of each point in other directions, rest on that corrected potential.", "left_out": "The energies have no zero-point or thermal part, and no spin–orbit coupling. The cell is neutral, and the surface has no defects but those named."}, "known_errors": ["No measurement on a strained, capped, alloyed or partly covered metal was compared. Against 87 measured barriers on flat faces, mostly of metals, r²SCAN+rVV10's median error is 26% (0.08 eV), more often too high than too low, which misses our mark of 20%. Between cases that share an adatom or a substrate and differ by over 0.1 eV, it has the right order in 169 of 186 pairs, with a mean error of 47% of the mean difference. The measurements have errors too, and those of different laboratories sometimes differ severalfold. On the 67 that all three have, the median errors are 25% in r²SCAN+rVV10, 26% in PBEsol and 19% in RPBE.", "Against 26 measured adsorption energies of metal atoms, nearly all on metals, r²SCAN+rVV10's median error is 26% (0.53 eV; always guessing the measured median gives 15%), and it binds too strongly in 21. That misses our mark of 10%.", "A harder search from other starts, begun on another potential, was made for 24 random cases of this sort. It changed none of 31 barriers by over 0.03 eV, and 2 more had a value in only one of the searches. Rearranged structures are only met by chance, and it met one over 0.1 eV below the usual search's lowest in 1 of those cases. In one its lowest site was 1.6 eV (20%) higher.", "In 15 random cases on flat metals, two more layers with a finer k-mesh and more vacuum changed barriers by a mean of 0.01 eV (2% of their mean size) and at most 0.03 eV, and adsorption energies by a mean of 0.04 eV (1% or less of their mean size) and at most 0.14 eV. In 1 case the larger cell gave no barrier. In one more the two cells' lowest sites were unlike structures, 2.8 eV apart.", "In 11 random cases on flat metals, a wider cell changed barriers by a mean of 0.01 eV (3% of their mean size) and at most 0.07 eV, and adsorption energies by a mean of 0.04 eV (1% of their mean size) and at most 0.11 eV. In one more the two cells' lowest sites were unlike structures, 1.1 eV apart."], "meanings": "An adsorption energy is from the clean slab and the free atom, and is negative where the atom binds. A barrier for hopping is the highest saddle on the lowest route that was found from the adatom's lowest site to a copy of it, less that site's energy. A structure counts as rearranged, and not as a site, if an atom of the slab has left its place, or if the adatom lies over 2 Å below where it would touch the slab from above (by covalent radii). In an exchange the adatom takes a surface atom's place, and that atom becomes the adatom. Its barrier also counts from the lowest site.", "doubts": ["Some of these results are doubtful; see the notes after them."], "energies_eV": {"barrier for hopping, in the easiest direction": {"r²SCAN+rVV10": 1.122, "PBEsol": 1.696, "RPBE": 1.116}, "barrier for exchange with a surface atom": {"r²SCAN+rVV10": 0.0, "PBEsol": 0.004, "RPBE": 0.045}, "adsorption energy": {"r²SCAN+rVV10": -3.451, "PBEsol": -4.732, "RPBE": -3.383}, "energy after an exchange, from the adatom's lowest site": {"r²SCAN+rVV10": -1.748}, "adsorption energy in the rearranged structure": {"r²SCAN+rVV10": -5.712}}, "agreement_between_methods": ["The barrier for hopping spans 0.580 eV among these 3 methods, or 44% of their mean size.", "The adsorption energy spans 1.349 eV among these 3 methods, or 35% of their mean size.", "Of the easiest hop and exchange, exchange is lower in r²SCAN+rVV10, PBEsol and RPBE.", "They agree on the sign of each energy that more than one of them gives."], "routes_in_r²SCAN+rVV10": {"barrier for hopping, in the easiest direction": "Routes of this height span the whole plane. On the corrected potential one of them has 3 moves, of 2.7, 2.7 and 1.4 Å, and advances by (-2.8, -4.9) Å.", "barrier for exchange with a surface atom": "On the corrected potential the Cu atom that is pushed out ends 2.3 Å from where the adatom was."}, "sites_and_saddles_in_r²SCAN+rVV10": {"lowest site": {"nearest_neighbours_A": "1 Cu at 2.46, 1 Al at 2.55, 1 Al at 2.56, 2 Al at 2.73, 1 Al at 2.74", "height_over_the_clean_slab's_outermost_atom_A": 0.98, "most_displaced_atom_of_the_slab": "Cu, by 1.15 Å, with its neighbours 2 Al at 2.38, 2 Al at 2.41, 1 Mo at 2.46 Å", "adatom's_Hirshfeld_moment_muB": 1.76, "cell's_moment_muB": 2.15, "change_in_the_work_function_eV": -0.08, "atoms_around_the_adatom_A": "Mo 0.00 0.00 0.00; Cu -1.64 0.92 -1.58; Al 2.45 0.29 -0.65; Al 0.96 -2.28 -0.64; Al 0.59 -0.36 -2.64; Al -1.82 -1.81 -0.92; Al 0.66 2.49 -0.92; Al -2.26 3.11 -0.80; Al -3.85 0.37 -0.79; Al -0.63 2.10 -3.39; Al -2.15 -0.53 -3.39"}, "saddle of the hop": {"energy_over_the_lowest_site_eV": 1.122, "place": "a bridge", "nearest_neighbours_A": "2 Al at 2.51, 1 Al at 2.84, 1 Cu at 3.04", "height_over_the_clean_slab's_outermost_atom_A": 1.81, "most_displaced_atom_of_the_slab": "Al, by 0.36 Å", "adatom's_Hirshfeld_moment_muB": 3.32, "cell's_moment_muB": 3.46, "change_in_the_work_function_eV": -0.35, "adatom's_rough_share_of_the_motion_along_the_path": 0.78, "atoms_around_the_adatom_A": "Mo 0.00 0.00 0.00; Al 1.02 1.34 -1.86; Al -0.65 -1.56 -1.86; Al 2.08 -1.20 -1.50; Cu -1.99 1.16 -1.99; Al -0.56 0.32 -4.02; Al -3.45 -1.32 -1.79; Al -0.58 3.65 -1.79"}, "saddle of the exchange": {"energy_over_the_lowest_site_eV": 0.0, "nearest_neighbours_A": "1 Cu at 2.44, 2 Al at 2.56, 1 Al at 2.72, 2 Al at 2.74", "height_over_the_clean_slab's_outermost_atom_A": 0.9, "most_displaced_atom_of_the_slab": "Cu, by 1.24 Å, with its neighbours 2 Al at 2.37, 2 Al at 2.40, 1 Mo at 2.44, 1 Al at 2.59 Å", "adatom's_Hirshfeld_moment_muB": 1.77, "cell's_moment_muB": 2.12, "change_in_the_work_function_eV": -0.05, "adatom's_rough_share_of_the_motion_along_the_path": 0.31, "atoms_around_the_adatom_A": "Mo 0.00 0.00 0.00; Cu 1.66 0.94 -1.53; Al -2.47 0.28 -0.59; Al -0.99 -2.29 -0.59; Al -0.65 -0.39 -2.62; Al 1.81 -1.87 -0.84; Al -0.72 2.51 -0.84; Al 2.21 3.12 -0.69; Al 3.82 0.34 -0.68; Al 0.57 2.08 -3.30; Al 2.10 -0.56 -3.31"}, "end of the exchange": {"energy_over_the_lowest_site_eV": -1.748, "nearest_neighbours_A": "1 Cu at 2.46, 3 Al at 2.65, 2 Al at 2.75, 2 Al at 2.78", "height_over_the_clean_slab's_outermost_atom_A": -0.17, "most_displaced_atom_of_the_slab": "Cu, by 2.51 Å, with its neighbours 2 Al at 2.46, 1 Mo at 2.46 Å", "place": "in the place of the atom that it pushed out", "adatom's_Hirshfeld_moment_muB": 0.0, "change_in_the_work_function_eV": -0.12, "atoms_around_the_adatom_A": "Mo 0.00 0.00 0.00; Cu 1.33 0.76 1.93; Al -1.38 -0.80 -2.12; Al 0.05 1.64 -2.09; Al 1.45 -0.78 -2.09; Al -1.35 -2.39 0.19; Al -2.75 0.03 0.19; Al -1.36 2.41 0.19; Al 1.41 -2.39 0.19; Al 1.47 2.50 0.19; Al 2.90 0.02 0.19; Al -2.79 1.65 -2.17; Al 0.04 -3.25 -2.17; Al 2.87 1.66 -2.14"}, "other site 1": {"energy_over_the_lowest_site_eV": 1.01, "place": "an fcc hollow (above no atom of the second layer)", "nearest_neighbours_A": "2 Al at 2.58, 1 Al at 2.59", "height_over_the_clean_slab's_outermost_atom_A": 2.02, "most_displaced_atom_of_the_slab": "Cu, by 0.12 Å", "adatom's_Hirshfeld_moment_muB": 3.4, "cell's_moment_muB": 3.49, "change_in_the_work_function_eV": -0.45, "atoms_around_the_adatom_A": "Mo 0.00 0.00 0.00; Al 1.47 -0.85 -1.95; Al 0.00 1.70 -1.95; Al -1.48 -0.85 -1.95; Cu 2.92 1.69 -2.29; Cu 0.00 -3.38 -2.29; Cu -2.93 1.69 -2.29"}, "rearranged structure": {"energy_over_the_lowest_site_eV": -2.261, "nearest_neighbours_A": "2 Al at 2.58, 1 Al at 2.62, 1 Al at 2.66, 1 Cu at 2.68, 1 Al at 2.70, 2 Al at 2.71, 1 Al at 2.74", "height_over_the_clean_slab's_outermost_atom_A": -0.26, "most_displaced_atom_of_the_slab": "Cu, by 2.57 Å, with its neighbours 1 Al at 2.45, 1 Al at 2.47, 1 Al at 2.54, 1 Al at 2.55, 2 Al at 2.62, 1 Al at 2.63, 1 Mo at 2.68 Å", "adatom's_Hirshfeld_moment_muB": 0.0, "change_in_the_work_function_eV": 0.07, "atoms_around_the_adatom_A": "Mo 0.00 0.00 0.00; Al 0.04 1.56 -2.06; Al -1.36 2.17 0.38; Al -1.35 -0.91 -2.05; Al 1.46 -0.89 -2.03; Cu 1.30 -2.34 0.06; Al 2.67 -0.13 0.35; Al -2.68 -0.20 0.31; Al -1.15 -2.44 0.33; Al 1.36 2.36 0.31; Al -2.81 1.51 -2.04; Al 2.87 1.56 -2.03; Al 0.14 -3.37 -2.05"}}, "in_the_other_searches": {"PBEsol": {"lowest site": {"nearest_neighbours_A": "1 Cu at 2.49, 2 Al at 2.52, 1 Al at 2.62, 2 Al at 2.65", "size_of_the_adatom's_moment_muB": 0.0}, "saddle of the easiest hop": {"place": "a bridge", "nearest_neighbours_A": "1 Al at 2.41, 1 Al at 2.43, 1 Al at 2.65, 1 Cu at 2.76", "size_of_the_adatom's_moment_muB": 1.78}}}, "clean_surface": {"work_function_eV": {"r²SCAN+rVV10": 4.12, "PBEsol": 4.08, "RPBE": 3.94}, "top_layer's_d_band_centre_from_the_Fermi_level_eV": {"r²SCAN+rVV10": {"Cu": -3.31}}}, "free_atom": {"moment_muB": {"r²SCAN+rVV10": 6.0, "PBEsol": 6.0, "RPBE": 6.0}}, "notes_on_the_results": {"doubts": ["The search in PBEsol ended with a site or path that DFT hadn't converged and that might change a barrier.", "r²SCAN+rVV10 converged on a lower minimum than the one given, which the search's last paths don't include, so it may have missed a lower site.", "The search met a structure in which the atom has gone beneath the surface, or displaced or reacted with its atoms, and which is 2.26 eV lower in r²SCAN+rVV10 and 2.25 eV lower in PBEsol. So any barriers are those of a metastable adatom, and the barrier to that structure, which wasn't calculated, may be lower.", "In r²SCAN+rVV10 and PBEsol a path between sites that is lower than the hop leads down into a rearranged structure, on the corrected potential. It wasn't counted as a hop, so the atom may well sink or react before it hops, and no rates are given.", "At the lowest site one of the slab's atoms has moved by 1.2 Å, so the adatom is partly embedded or the surface has buckled under it.", "The methods give the adatom unlike spins at its lowest site, with 1.8 μB in r²SCAN+rVV10, 0.0 μB in PBEsol and 0.0 μB in RPBE."]}, "run_times": ["r²SCAN+rVV10 relaxation of a bulk metal in the DFT code (1 atoms): 7 s on 8 vCPUs (AMD EPYC).", "r²SCAN+rVV10 relaxation of a clean slab (64 atoms): 128 s on 16 vCPUs (AMD EPYC).", "search for sites and paths on the learned potential PET-MAD-S v1.6.0 (65 atoms): 971 s on 8 vCPUs (Intel Xeon).", "r²SCAN+rVV10 single points that steer the search in the DFT code, 12 runs (65 atoms): 11 to 26 s each on one H100.", "search for sites and paths on the learned potential PET-OMat-S v1.0.0, corrected to the DFT points so far, 12 runs (65 atoms): 211 to 1,677 s each on 8 vCPUs (AMD EPYC, Intel Xeon).", "r²SCAN+rVV10 points that settle a minimum, and its search for lower states, in the DFT code, 7 runs (65 atoms): 27 to 67 s each on one H100.", "r²SCAN+rVV10 points that settle a saddle, and its search for lower states, in the DFT code, 2 runs (65 atoms): 42 to 52 s each on one H100.", "r²SCAN+rVV10 single point of a clean slab, with the search for lower states, in the DFT code (64 atoms): 20 s on one H100.", "r²SCAN+rVV10 states of a free atom in the DFT code (1 atoms): 25 s on 8 vCPUs (AMD EPYC).", "r²SCAN+rVV10 single points for the adatom's vibrations in the DFT code, 2 runs (65 atoms): 23 to 28 s each on one H100.", "PBEsol relaxation of a bulk metal in the DFT code (1 atoms): 5 s on 8 vCPUs (AMD EPYC).", "PBEsol relaxation of a clean slab, 2 runs (64 atoms): 9 to 14 s each on one H100.", "PBEsol single point of a clean slab, with the search for lower states, in the DFT code (64 atoms): 14 s on one H100.", "PBEsol states of a free atom in the DFT code (1 atoms): 10 s on 8 vCPUs (AMD EPYC).", "PBEsol points that settle a minimum, and its search for lower states, in the DFT code, 4 runs (65 atoms): 29 to 33 s each on one H100.", "PBEsol points that settle a saddle, and its search for lower states, in the DFT code, 6 runs (65 atoms): 31 to 48 s each on one H100.", "PBEsol single points that steer the search in the DFT code, 6 runs (65 atoms): 11 to 24 s each on one H100.", "search for sites and paths on the learned potential PET-OMat-S v1.0.0, corrected to the DFT points so far (65 atoms): 336 s on 16 vCPUs (AMD EPYC).", "RPBE relaxation of a bulk metal in the DFT code (1 atoms): 6 s on 8 vCPUs (AMD EPYC).", "RPBE relaxation of a clean slab, 2 runs (64 atoms): 8 to 20 s each on one H100.", "RPBE single point of a clean slab, with the search for lower states, in the DFT code (64 atoms): 14 s on one H100.", "RPBE states of a free atom in the DFT code (1 atoms): 9 s on 8 vCPUs (AMD EPYC).", "RPBE points that settle a minimum, and its search for lower states, in the DFT code (65 atoms): 31 s on one H100.", "RPBE points that settle a saddle, and its search for lower states, in the DFT code, 2 runs (65 atoms): 34 to 38 s each on one H100."]}